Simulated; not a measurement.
{"title": "A matched pair for the selective deposition of HfO₂: HfCp₂Me₂, with butanal as the inhibitor, on Ru(0001) and on SiO₂", "precursor": "HfCp₂Me₂ [bis(cyclopentadienyl)dimethylhafnium]", "inhibitor": "butanal", "co-reactant": "H₂O [water]", "series": ["Selective deposition: each precursor, after butanal, on two surfaces. The first is bare Ru(0001), and the second is amorphous SiO₂ with 4.1 OH per nm²"], "method": "Plane-wave PAW DFT, on periodic slabs. Learned potentials quenched any glass and proposed the poses and paths, and r²SCAN+rVV10 refined the lowest, so it gives the structures, bond lengths and charges. The other functionals' energies are single points on those structures, with hybrids only where the slab has a gap. A lower pose or path may exist, and only a few sorts of first reaction were searched. On a layer those were up to three sorts at what is left of the surface, and one attack on the inhibitor.", "known_errors": "Such calculations failed our test of whether they predict a measured selectivity. A kinetic rule, which we fixed beforehand, turned their energies into a call of growth on one surface, on the other, or with no selectivity. It was right for 22 of 50 published cases (44%), where always saying “no selectivity” is right for 25. Of the 25 selective cases it got 6 and had 3 backwards, and it called 9 of the other 25 selective. Where all the functionals agreed it was right for 19 of 38. On 24 further cases it got 11, as does that same guess. This tests the slabs, the energies and that rule together, and says nothing of any one energy's accuracy. The simpler comparisons of rates that are given here weren't tested themselves, and neither they nor the methods' agreement should be read as a forecast of whether or where a film grows. Each surface is one small, ideal patch, which is taken to stay as it is. A rate is that of the most reactive site that was found, however scarce, so a face with few such sites can seem as reactive as one with many. Steps, grain boundaries, dirt, later reactions, the precursor's decomposition in the gas and the growth of nuclei are left out, so a ratio of first steps' rates isn't a film's selectivity. This method's transition states missed our check against measurements: r²SCAN+rVV10 put 18 of 19, mostly of small molecules on silicon and metals, lower against the gas than experiments do, and was off by 0.38 eV on average (76% of their mean size, or 3.7 decades in a rate at 250 °C), and rev-vdW-DF2 by 0.30 eV (59%). A second check judged r²SCAN+rVV10's mean errors by pass marks that we fixed beforehand. Its measurements are mostly of small molecules, and its desorptions mostly of weakly bound ones, near 200 K. The 55 free-energy barriers to desorption from metals were 22% off, mostly too high, which passes, but is no better than guessing one value for all (rev-vdW-DF2 was 30% off, mostly too low, and misses). Without Au and Ag r²SCAN+rVV10's error is 32%, which would miss. The 31 on bare oxides and graphite were 18% off, which passes (rev-vdW-DF2 was 29% off, and misses). The 20 prefactors of desorption were 1.5 decades off, mostly too high, which only just passes, but is no better than guessing one value for all. The 16 free-energy barriers to a first reaction on metals were 26% off, mostly too low, which misses (rev-vdW-DF2 was 26% off, mostly too low, and misses). The 14 free-energy barriers to a layer's decomposition on metals were 51% off, mostly too high, which misses, and is no better than guessing one value for all (rev-vdW-DF2 was 50% off, and misses). The worst was four times too high, in a perfect layer that left its fragments no free site, and 3 more layers gave no value. The 10 chances that a precursor reacts at a collision were 4.2 decades off, too high in 8, which misses, and is no better than guessing one value for all (rev-vdW-DF2 was 4.0 decades off, too high in 8, and misses). About half of those references are our estimates from the dose that saturates a face, whereas the calculation is for its best site. The 12 chances that H₂ or CH₄ reacts at a collision with a metal were 1.6 decades off, too high in 12, which passes (rev-vdW-DF2 was 1.0 decades off, too high in 10, and passes). The 43 full layers' densities were 27% off, which misses. On metals the outcome was right for 42 of 43 molecules that react on heating, and 18 of 27 that leave whole, which misses. Another 5 of its slowest cases hadn't ended. No rate was checked for a precursor of Mo, Ru or Hf, on a native oxide, or for any precursor on a layer. The SiO₂ slab isn't in its lowest form. The values here count from the slab as it was prepared, unless they say otherwise.", "definitions": "Energies are electronic ones, in eV, with no zero-point term. A binding energy, a top and a reaction energy count from the surface and the molecule apart, and are negative where they lie lower. A reaction's top is its highest saddle, or what stands in for one, and its products may lie higher still. Its barrier is that top above the whole molecule's bound state, as it's given. No barrier was searched between that state and the gas or a path's start, so the desorption barrier is taken as the binding's size. A reaction's values are those of the site where its path was followed, and its product may lie lower at another. A table of the fastest reaction's rates takes each method's own fastest at each temperature. But on a layer each reaction's way in from the gas was followed too, and gives the top where it's the harder step. A layer's loss counts from the intact layer, with any co-reactant apart. It's that of one of the better-held molecules, so a weaker one may go sooner, and the last ones later. A method that has no value for it is given r²SCAN+rVV10's in the fates. Those and the uptakes are a freshly dosed layer's, before any co-reactant. A star marks what is bound to the surface, and ·H a molecule or ligand that has taken up a hydrogen.", "rates": {"about": "Rates are by transition-state theory, from each named method's energies on r²SCAN+rVV10's structures, with a value for each temperature. The spread is the range of the methods' logarithms. rev-vdW-DF2 and optB88-vdW are close kin, so their agreement shows little. Gases are ideal, with their translation, rigid rotation, symmetry number and spin. Calculated vibrations are r²SCAN+rVV10's harmonic ones, of the whole molecule and of the surface's light atoms that it engages. A small imaginary one counts as real, and any under 50 cm⁻¹ is raised to that. Estimated vibrations come from a rule of ours, which turns a gas's rigid motions into soft vibrations and is fitted to calculated ones, so their prefactors are only typical ones. On 919 calculated states, most of them outside that fit, it misses the free energy's thermal part by 12% on average (about 13-fold in a rate at 280 °C), and by far more with bulky ligands, so it's shifted to match a like calculated state where there is one. For a bulky precursor that is bonded or reacting on an insulator's layer, that shift instead comes from fits of ours to how tightly its structure is held, made on about 4,000 calculated states. With each face left out in turn, they miss those states' thermal part by 5% on average (about threefold in a rate at 250 °C). They're less sure in the most crowded states, and at a top that is no saddle. On a conductor's layer the same fits are used, and are less sure, since they were made on insulators. They're corrected there by half of their mean miss on the clean face, for that precursor or else for others. Every site is taken to cover 0.2 nm², to match the calculated one, to ignore its neighbours and to trap each molecule that strikes it while it's empty. Desorption follows from that by detailed balance. “At once” marks a constant over kT/h, about 10¹³ s⁻¹, where this theory fails and no spread is given. A reaction's rate is how fast an unreacted site is converted for good, if that were its only reaction. A product can fall back until its by-product leaves, or until a further step uses it up, which is assumed to take a second. Only the time that a site spends unreacted is counted, so a rate can exceed that step's. A layer's group that leaves as a molecule counts as lost only once it's in the gas. An H atom that splits off an arriving molecule on a metal is assumed not to return. The rate includes the wait for a molecule, so it can't exceed the collisions, and methods that all reach that limit may still differ on the barrier. Tunnelling, other conformers and a weakly bound molecule's free gliding are left out, so the spread isn't the whole error. These are single steps on an ideal face, and not rates of growth.", "celsius": [150, 250, 350], "pressures_Pa": {"precursor": 10, "inhibitor": 100, "co-reactant": 100}}, "surfaces": {"Ru(0001)": {"is": "bare Ru(0001)", "work_function_eV": {"r²SCAN+rVV10": 5.15}}, "SiO₂": {"is": "amorphous SiO₂ with 4.1 OH per nm²", "note": "This is one patch of 1.5 nm² of one glass, whose sites differ from each other and from other patches'. It has strained small rings, and hollows about 5 Å deep.", "slab's_band_edges_from_the_vacuum_eV": {"r²SCAN+rVV10": {"highest_filled": -8.15, "lowest_empty": -1.93}, "HSE06-D3(BJ)": {"highest_filled": -9.09, "lowest_empty": -1.75}}}}, "precursor_on_the_clean_surfaces": {"SiO₂": {"cell": "1.45 nm², 101 atoms before the gas, 1×1 k-points and 540 eV", "whole_molecule": {"held_by": "no bond or hydrogen bond, going by distances", "bader_charge_of_the_bound_molecule_e": 0.06, "binding_energy_eV": {"r²SCAN+rVV10": -1.2, "rev-vdW-DF2": -1.09, "optB88-vdW": -1.44, "HSE06-D3(BJ)": -1.35, "ωB97M-V": -1.3, "spread": "0.35 eV (29%)"}, "vibrations": "calculated"}, "fastest_reaction_by_r²SCAN+rVV10_at_250_C": {"equation": "O–H* + HfCp₂Me₂ → O–Hf(C₅H₅)₂Me* + CH₄", "doubts": ["Some of these results are doubtful; see the notes after them."], "sort": "exchange of its Me with the face's O–H", "lengths_at_its_top_Å": {"O–H, parting": 1.31, "Hf–C, parting": 2.43, "H–C, forming": 1.32, "Hf–O, forming": 3.58}, "barrier_eV": {"r²SCAN+rVV10": 0.46, "rev-vdW-DF2": 0.36, "optB88-vdW": 0.38, "HSE06-D3(BJ)": 0.51, "ωB97M-V": 0.64, "spread": "0.28 eV (61%)"}, "reaction_energy_with_the_by_product_in_the_gas_eV": {"r²SCAN+rVV10": -2.51, "rev-vdW-DF2": -2.42, "optB88-vdW": -2.74, "HSE06-D3(BJ)": -2.58, "ωB97M-V": -2.59, "spread": "0.32 eV (13%)"}, "desorption_barrier_of_the_by_product_eV": {"r²SCAN+rVV10": 0.16, "rev-vdW-DF2": 0.15, "optB88-vdW": 0.22, "HSE06-D3(BJ)": 0.18, "ωB97M-V": 0.18, "spread": "0.07 eV (44%)"}, "vibrations": "calculated", "log10_prefactor_per_second_at_250_C": 12.4, "notes_on_the_results": {"doubts": ["Another proposed path, which might be lower, came to nothing in DFT."]}}, "other_reactions": [{"equation": "O–H* + HfCp₂Me₂ → O–Hf(C₅H₅)Me₂* + CpH", "doubts": ["Some of these results are doubtful; see the notes after them."], "r²SCAN+rVV10": {"reaction_energy_with_the_by_product_in_the_gas_eV": -0.49}, "notes_on_the_results": {"doubts": ["Its saddle is very loose, or another motion's."]}}]}}, "inhibitor_on_the_clean_surfaces": {"Ru(0001)": {"cell": "1.01 nm², 64 atoms before the gas, 3×3 k-points and 540 eV", "whole_molecule": {"held_by": "2 bonds between its C and the face's Ru, 2 bonds between its O and the face's Ru and 1 bond between its H and the face's Ru", "shortest_distances_Å": {"its C to the face's Ru": 2.16, "its O to the face's Ru": 2.12, "its H to the face's Ru": 1.82}, "its_most_stretched_bond": "C–O, by 12%", "bader_charge_of_the_bound_molecule_e": -0.56, "binding_energy_eV": {"r²SCAN+rVV10": -1.67, "rev-vdW-DF2": -1.35, "optB88-vdW": -1.28, "spread": "0.39 eV (23%)"}, "vibrations": "calculated", "desorption": {"log10_prefactor_per_second_at_250_C": 18.3, "log10_rate_constant_per_second": {"r²SCAN+rVV10": [-1.5, 2.3, 4.8], "rev-vdW-DF2": [2.2, 7.4], "optB88-vdW": [3.1, 6.0, 8.0]}}}, "fastest_reaction_by_r²SCAN+rVV10_at_250_C": {"equation": "butanal → C₄H₇O* + H*, by C–H scission", "doubts": ["Some of these results are doubtful; see the notes after them."], "sort": "scission of one of its C–H bonds", "lengths_at_its_top_Å": {"C–H, parting": 1.49}, "bader_charge_of_the_gas's_atoms_at_its_end_e": -0.89, "barrier_eV": {"r²SCAN+rVV10": 0.11, "rev-vdW-DF2": 0.15, "optB88-vdW": 0.22, "spread": "0.11 eV (100%)"}, "top_eV": {"r²SCAN+rVV10": -1.56, "rev-vdW-DF2": -1.21, "optB88-vdW": -1.06, "spread": "0.50 eV (32%)"}, "vibrations": "calculated", "log10_prefactor_per_second_at_250_C": 13.0, "notes_on_the_results": {"doubts": ["Its reaction energy is that of a lower form of the product, to which no way was calculated."]}}}, "SiO₂": {"cell": "1.45 nm², 101 atoms before the gas, 1×1 k-points and 540 eV", "whole_molecule": {"held_by": "2 hydrogen bonds between its O and the face's H", "shortest_distances_Å": {"its O to the face's H": 1.8}, "bader_charge_of_the_bound_molecule_e": 0.05, "binding_energy_eV": {"r²SCAN+rVV10": -1.19, "rev-vdW-DF2": -1.14, "optB88-vdW": -1.36, "HSE06-D3(BJ)": -1.23, "ωB97M-V": -1.19, "spread": "0.22 eV (18%)"}, "vibrations": "calculated", "desorption": {"log10_prefactor_per_second_at_250_C": 18.0, "log10_rate_constant_per_second": {"r²SCAN+rVV10": [5.1, 7.6, 9.2], "rev-vdW-DF2": [5.7, 8.1, 9.6], "optB88-vdW": [3.0, 5.9, 7.8], "HSE06-D3(BJ)": [4.6, 7.2, 8.9], "ωB97M-V": [5.1, 7.6, 9.2], "spread": [2.7, 2.2, 1.8]}}}, "fastest_reaction_by_r²SCAN+rVV10_at_250_C": {"equation": "O–H* + butanal → O–(butanal·H)*", "doubts": ["Some of these results are doubtful; see the notes after them."], "sort": "addition of the face's O–H across its C=O bond", "lengths_at_its_top_Å": {"O–H, parting": 1.63, "H–O, forming": 1.02, "C–O, forming": 2.07}, "bader_charge_of_the_gas's_atoms_at_its_end_e": -0.03, "barrier_eV": {"r²SCAN+rVV10": 1.19, "rev-vdW-DF2": 1.15, "optB88-vdW": 1.25, "HSE06-D3(BJ)": 1.35, "ωB97M-V": 1.41, "spread": "0.26 eV (22%)"}, "top_eV": {"r²SCAN+rVV10": 0.0, "rev-vdW-DF2": 0.01, "optB88-vdW": -0.12, "HSE06-D3(BJ)": 0.12, "ωB97M-V": 0.22, "spread": "0.34 eV"}, "vibrations": "calculated", "log10_prefactor_per_second_at_250_C": 12.4, "notes_on_the_results": {"doubts": ["By r²SCAN+rVV10 at 250 °C its product mostly falls back, so its rate rests on the assumed further step, and would be higher if that is quicker."]}}, "other_reactions": [{"equation": "butanal → C₄H₈O*, with new covalent bonds"}]}}, "inhibitor_layers": {"Ru(0001)": {"form": "a layer of C₄H₇O from butanal, held by C–Ru and O–Ru bonds (butanal → C₄H₇O* + ½ H₂)", "molecules_in_the_cell": 6, "molecules_per_nm2": 3.8, "height_Å": 4.8, "bonds_to_the_face": {"C–Ru": {"for_each_molecule": 3.0, "mean_Å": 2.32}, "O–Ru": {"for_each_molecule": 1.5, "mean_Å": 2.18}}, "share_of_the_face_hidden_from_above": 0.96, "widest_opening_from_above_Å": 0.7, "widest_opening_with_one_missing_Å": 2.8, "energy_of_adding_the_first_eV": {"r²SCAN+rVV10": -1.62, "rev-vdW-DF2": -1.35, "optB88-vdW": -1.27, "spread": "0.35 eV (22%)"}, "loss_by_H₂O": {"equation": "C₄H₇O* + H₂O → butanal + OH*", "doubts": ["Some of these results are doubtful; see the notes after them."], "top_eV": {"rev-vdW-DF2": 0.17, "optB88-vdW": 0.21}, "reaction_energy_with_the_by_product_in_the_gas_eV": {"rev-vdW-DF2": 0.55, "optB88-vdW": 0.58}, "vibrations": "calculated", "log10_rate_per_molecule_per_second": {"optB88-vdW": [-0.5]}, "notes_on_the_results": {"doubts": ["This is of H₂O's binding. The face has rearranged under the bound molecule, in that 1 of its Ru–O bonds parted. The binding includes that, and no barrier to it was searched for.", "The layer is crowded, in that its weakest molecule gains 0.3 eV less than a lone one in r²SCAN+rVV10. Any one molecule's loss can relieve that, so a fast loss may only thin the layer."]}}}, "SiO₂": {"no_layer": "No layer was built, since by r²SCAN+rVV10 the whole molecule leaves within a second even at 100 °C, and no reaction that was found would leave a lasting product within an hour at 1 kPa and up to 400 °C."}}, "precursor_on_a_full_layer": {"Ru(0001)": {"cell": "1.57 nm², with 172 atoms in the slab and its layer, 2×2 k-points and a cutoff of 540 eV", "not_searched": ["The clean face's reaction HfCp₂Me₂ → Hf(C₅H₅)₂Me* + Me* wasn't searched here.", "The products of scission of its Hf–C₅H₅ bond didn't keep their bonds as DFT relaxed them."], "whole_molecule": {"held_by": "no bond or hydrogen bond, going by distances", "shortest_distances_Å": {"its H to an inhibitor's H": 2.19}, "height_of_its_Hf_above_the_undisturbed_layer's_highest_heavy_atom_Å": 2.5, "bader_charge_of_the_bound_molecule_e": 0.01, "binding_energy_eV": {"r²SCAN+rVV10": -0.72, "rev-vdW-DF2": -0.61, "optB88-vdW": -0.86, "spread": "0.25 eV (35%)"}, "vibrations": "estimated", "desorption": {"log10_prefactor_per_second_at_250_C": 17.8, "log10_rate_constant_per_second": {"r²SCAN+rVV10": [10.5, 11.9, 12.8], "rev-vdW-DF2": [11.8, 13.0, "at once"], "optB88-vdW": [8.8, 10.6, 11.7], "spread": [3.0, 2.4, null]}}}, "fastest_reaction_by_r²SCAN+rVV10_at_250_C": {"equation": "[C₄H₇O]* + HfCp₂Me₂ → Me* + [C₄H₇O]Hf(C₅H₅)₂Me*, where the inhibitor's group is in square brackets", "doubts": ["Some of these results are doubtful; see the notes after them."], "sort": "an attack at the O that anchors the inhibitor, with a ligand going to the face's Ru", "lengths_at_its_top_Å": {"Hf–C, parting": 2.77, "Hf–O, forming": 2.48}, "barrier_eV": {"r²SCAN+rVV10": 0.9, "rev-vdW-DF2": 1.04, "optB88-vdW": 0.96, "spread": "0.14 eV (16%)"}, "top_eV": {"r²SCAN+rVV10": 0.17, "rev-vdW-DF2": 0.42, "optB88-vdW": 0.1, "spread": "0.32 eV (188%)"}, "reaction_energy_eV": {"r²SCAN+rVV10": -0.85, "rev-vdW-DF2": -0.68, "optB88-vdW": -0.98, "spread": "0.30 eV (35%)"}, "vibrations": "estimated", "log10_prefactor_per_second_at_250_C": 10.0, "notes_on_the_results": {"doubts": ["By r²SCAN+rVV10 at 250 °C its product mostly falls back, so its rate rests on the assumed further step, and would be higher if that is quicker."]}}, "log10_rate_of_the_fastest_reaction_per_site_per_second": {"r²SCAN+rVV10": [-6.5, -7.8, -9.1], "rev-vdW-DF2": [-9.4, -9.5, -10.5], "optB88-vdW": [-5.5, -6.5, -8.0], "spread": [3.9, 3.0, 2.5]}, "other_reactions": [{"equation": "HfCp₂Me₂ → C₁₂H₁₅Hf* + H*, by C–H scission", "doubts": ["Some of these results are doubtful; see the notes after them."], "r²SCAN+rVV10": {"reaction_energy_eV": 0.0}, "notes_on_the_results": {"doubts": ["The search moved inhibitors by up to 2.5 Å across the face, and the energies include that. No barrier to those moves was calculated, so the layer may block more than this shows."]}}]}}, "precursor_on_a_layer_with_one_molecule_missing": {"Ru(0001)": {"cell": "1.57 nm², with 160 atoms in the slab and its layer, 2×2 k-points and a cutoff of 540 eV", "doubts": ["Some of these results are doubtful; see the notes after them."], "not_searched": ["The clean face's reaction HfCp₂Me₂ → Hf(C₅H₅)₂Me* + Me* wasn't searched here.", "The products of scission of its Hf–C₅H₅ bond didn't keep their bonds as DFT relaxed them."], "whole_molecule": {"held_by": "no bond or hydrogen bond, going by distances", "shortest_distances_Å": {"its H to the face's Ru": 2.23}, "height_of_its_Hf_above_the_undisturbed_layer's_highest_heavy_atom_Å": 0.5, "bader_charge_of_the_bound_molecule_e": 0.09, "binding_energy_eV": {"r²SCAN+rVV10": -1.02, "rev-vdW-DF2": -0.78, "optB88-vdW": -1.07, "spread": "0.29 eV (28%)"}, "vibrations": "estimated", "desorption": {"log10_prefactor_per_second_at_250_C": 17.8, "log10_rate_constant_per_second": {"r²SCAN+rVV10": [7.0, 9.1, 10.5], "rev-vdW-DF2": [9.9, 11.4, 12.4], "optB88-vdW": [6.4, 8.6, 10.0], "spread": [3.5, 2.8, 2.4]}}}, "fastest_reaction_by_r²SCAN+rVV10_at_250_C": {"equation": "HfCp₂Me₂ → C₁₂H₁₅Hf* + H*, by C–H scission", "doubts": ["Some of these results are doubtful; see the notes after them."], "sort": "scission of one of its C–H bonds", "lengths_at_its_top_Å": {"C–H, parting": 1.58}, "barrier_eV": {"r²SCAN+rVV10": 0.31, "rev-vdW-DF2": 0.37, "optB88-vdW": 0.52, "spread": "0.21 eV (68%)"}, "top_eV": {"r²SCAN+rVV10": -0.7, "rev-vdW-DF2": -0.41, "optB88-vdW": -0.55, "spread": "0.29 eV (41%)"}, "reaction_energy_eV": {"r²SCAN+rVV10": -1.23, "rev-vdW-DF2": -0.88, "optB88-vdW": -1.03, "spread": "0.35 eV (28%)"}, "vibrations": "estimated", "log10_prefactor_per_second_at_250_C": 11.1, "notes_on_the_results": {"doubts": ["By r²SCAN+rVV10 at 250 °C its H could return within a second, so its rate holds only if that H is carried off.", "Its saddle wasn't followed down to the reactants and the products."]}}, "log10_rate_of_the_fastest_reaction_per_site_per_second": {"r²SCAN+rVV10": [4.0, 3.5], "rev-vdW-DF2": [3.1, 2.0, 1.2], "optB88-vdW": [3.2, 2.3]}, "notes_on_the_results": {"doubts": ["The search moved inhibitors by up to 2.2 Å across the face, and the energies include that. No barrier to those moves was calculated, so the layer may block more than this shows."]}}}, "comparison": {"about": "These are calculated steps on ideal slabs, and no forecast of whether or where a film grows, even where the methods agree. A rule that we built on such steps called 22 of 50 published cases of selective deposition rightly (44%), where always saying “no selectivity” gets 25. What follows comes from the same states as the rates above. The precursor's uptake is how often an empty site gains it for at least a second. Where the bound molecule stays that long, every collision is assumed to count, less any that a calculated saddle before that state turns back. Otherwise it's the collisions times the chance of its likeliest reaction that leaves its central atom there. It has a range where a product can fall back or carry that atom off, or where the whole molecule, if it ignored its neighbours, would fill most sites but leaves within a second, as the further step that uses that state up takes a second or no time. Where r²SCAN+rVV10 has a by-product leave within that second, its calculated exit is the further step, and gives no range. By our own criterion the inhibitor stays where a lone molecule takes the layer's form within 100 s at 100 Pa, and then can't return to the gas within a second. A form that loses an H to a metal, or an acidic one to a bare metallic nitride's N or a metal's adsorbed O (whose hop to the metal is assumed), stays instead unless it's over 0.2 eV uphill in free energy, with that H adsorbed or gone as H₂ at 0.1 Pa, and always where we lack the H's energy. The layer is then taken to be complete, unless heat removes one of its molecules, or takes one over the top of a scission on a metal (other than a β hydrogen's), within a second, which may only thin it, and the precursor then has no rate. Nor has it where a form that wouldn't last crosses such a top, or loses one of two fragments other than H, sooner than it returns to the gas. Otherwise, where no form stays the surface is taken to be clean, though a few molecules may still break there, and where only another form does, whose layer wasn't calculated, the precursor has no rate. A layer is full by our own cut-off on what a further molecule gains, and a missing molecule's site is as it was before the inhibitor came. Further bonds, cross-links and reactions of a molecule's leftover ligands are left out, and only a few sorts of loss were searched. A form that has given off a by-product is assumed not to return, though on a hydroxylated oxide it might, by taking a neighbouring OH's proton.", "the_inhibitor's_fate": {"Ru(0001)": {"note": "These leave out its decomposition, which has no calculated rate.", "r²SCAN+rVV10": ["stays unless it decomposes", "stays unless it decomposes", "stays unless it decomposes"], "rev-vdW-DF2": ["stays unless it decomposes", "stays unless it decomposes", "stays unless it decomposes"], "optB88-vdW": ["stays unless it decomposes", "stays unless it decomposes", "stays unless it decomposes"]}, "SiO₂": {"r²SCAN+rVV10": ["reacts too slowly to stay", "reacts too slowly to stay", "reacts too slowly to stay"], "rev-vdW-DF2": ["reacts too slowly to stay", "reacts too slowly to stay", "reacts too slowly to stay"], "optB88-vdW": ["reacts too slowly to stay", "reacts too slowly to stay", "reacts too slowly to stay"], "HSE06-D3(BJ)": ["reacts too slowly to stay", "reacts too slowly to stay", "reacts too slowly to stay"], "ωB97M-V": ["reacts too slowly to stay", "reacts too slowly to stay", "reacts too slowly to stay"]}}, "log10_of_the_precursor's_uptake_on_Ru(0001)_over_that_on_SiO₂": {"without the inhibitor": {"r²SCAN+rVV10": [0.0, 0.0, 0.3], "rev-vdW-DF2": [0.0, 0.1, 0.4], "optB88-vdW": [0.0, 0.0, 0.0], "spread": [0.0, 0.1, 0.4]}}, "at_250_C": {"without the inhibitor": "By r²SCAN+rVV10, on Ru(0001) the precursor binds by 2.0 eV and stays, and is assumed to be taken up at every collision, which is an upper limit, as any barrier on its way in is left out. On SiO₂ the precursor is taken up by reacting (O–H* + HfCp₂Me₂ → O–Hf(C₅H₅)₂Me* + CH₄), at about 10^4 s⁻¹. Its calculated uptake is within tenfold on the two by all 3 methods. It's over 1 s⁻¹ on both by all 3 methods."}}}